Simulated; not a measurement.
{"title": "H₂O breaking the Ge–Ge dimer bond of (*Ge)₂(*GeH)Ge(OH), with a second H₂O as the proton's relay, on Ge(100)-(2×1), with one H on each dimer atom", "sort": "cleavage of a dimer bond", "process": "chemical etching, by neutral molecules or atoms in a vacuum, with no ions, light or solvent", "equation": "(*Ge)₂(*GeH)Ge(OH) + H₂O(g) + H₂O(g) → (*Ge)₂Ge(OH)₂ + *GeH₂ + H₂O(g)", "notation": "A star marks an atom that is bound to the rest of the solid, a dot a dangling bond, and (g) one molecule or atom in the gas.", "surface": "Ge(100)-(2×1), with one H on each dimer atom. On the reacting Ge atom, OH took the place of H.", "molecules": ["H₂O, water"], "series": [{"series": "A molecule breaks one of a surface atom's bonds (the etchant: H₂O; the surface: Ge(100)-(2×1), with one H on each dimer atom; the site: 1; the bond: to *GeH (a dimer bond); the atom's end groups: (OH); the atom's bonds to the solid: 3)", "what_changes": "the proton's relay", "here": "H₂O"}, {"series": "A molecule breaks one of a surface atom's bonds (the etchant: H₂O; the proton's relay: H₂O; the surface: Ge(100)-(2×1), with one H on each dimer atom; the site: 1; the atom's end groups: (OH); the atom's bonds to the solid: 3; the kind of bond: one to the solid)", "what_changes": "the bond", "here": "to *GeH (a dimer bond)"}, {"series": "A molecule breaks one of a surface atom's bonds (the etchant: H₂O; the proton's relay: H₂O; the surface: Ge(100)-(2×1), with one H on each dimer atom; the site: 1; the bond: to *GeH (a dimer bond); the atom's bonds to the solid: 3)", "what_changes": "the atom's end groups", "here": "(OH)"}, {"series": "A molecule breaks one of a surface atom's bonds (the etchant: H₂O; the proton's relay: H₂O; the atom's end groups: (OH); the atom's bonds to the solid: 3; the kind of bond: one to the solid)", "what_changes": "the surface and its site, and where an atom has unlike bonds the one that breaks", "here": "Ge(100)-(2×1), with one H on each dimer atom; site 1; (*Ge)₂(*GeH)Ge(OH); bond to *GeH (a dimer bond)"}, {"series": "A molecule breaks one of a surface atom's bonds (the etchant: H₂O; the proton's relay: H₂O; the surface: Ge(100)-(2×1), with one H on each dimer atom; the site: 1; the atom's end groups at first: (OH); the kind of bond: one to the solid; the earlier steps' gas: H₂O)", "what_changes": "the number of earlier steps on that atom, and where an atom has unlike bonds the one that breaks", "here": "0, (*Ge)₂(*GeH)Ge(OH), bond to *GeH (a dimer bond)"}], "method": {"slab": "The slab was cut from the bulk crystal, with 7 atomic layers and an H-capped back. The lowest 2 layers and their H are held. For this record DFT relaxed all but the 32 held atoms of the slab's 81 (Ge₅₆H₂₄O), in a periodic cell of 11.31 by 11.31 Å at 90° (1.28 nm²) that is 27.5 Å high. The cell's sides and the held atoms' places were set beforehand, with our DFT code, another plane-wave PAW code.", "dft": "Plane-wave PAW DFT in VASP 6.6.1, with a cutoff of 500 eV, a 2×2 mesh of k-points shifted from Γ by 0.5 and 0.5 of a step, Gaussian smearing of 0.01 eV and a dipole correction. Each gas is one molecule in a box, at the same cutoff. The PAW datasets are VASP's Ge_GW, Ge_d, H_GW and O_GW_new, whose projectors are applied in real space on slabs. Of an element's two, the one with the d shell as valence is for its atoms in the bonds that the search named, those that leave, those bound to N, O or F before the step, and a gas's. Structures were converged on r²SCAN+rVV10's own forces, to 0.045 eV/Å unless a doubt says otherwise, by our optimiser, in which a learned potential only chooses the next point. Each energy is then a single point from a fresh start, with its total moment held at a whole number. Where a closed shell on a slab had orbitals that polarise easily, or a narrow gap, a start with opposed moments was tried too, and a triplet if that won, if the gap was narrow or, in r²SCAN+rVV10, if one atom had filled and empty levels close together. A molecule with a small gap was tried at other total moments. Other methods began from r²SCAN+rVV10's moments, and on a slab kept an open shell's total. The lowest state is given, and that search can miss a lower one. The values in HSE06-D3(BJ), rev-vdW-DF2 and RPBE are such single points on r²SCAN+rVV10's structures, and not those methods' own minima or saddles. RPBE has no dispersion term, so can put a state that dispersion binds, as it does a large adsorbed molecule, far too high. Short launches in RPBE start each run, seed its spins, and print the charges of r²SCAN+rVV10's orbitals, which they then hold still. Their energies and forces, of which VASP can warn, aren't used. HSE06's exact exchange is on VASP's coarser grid (PRECFOCK = Fast), which by an estimate puts about 1% of such cases off by 0.02 to 0.05 eV, or over 10% of a small value.", "search": "Paths were searched with the potential PET-MAD (PET-MAD-S 1.6, learned from r²SCAN without spin), with D3(BJ) added. From 1 choice of reacting atoms it relaxed 179 poses with the bonds half made, tried to climb from 26 of them to saddles, and drove the bonds from 16 other starts, and found 23 paths, repeats included. 5 of the lowest paths were then tried in DFT. The record gives one that runs downhill from the gas if there is one, and otherwise the lowest, preferring those without side reactions. Each saddle has a negative curvature in DFT, and was followed down on both sides. A lower path, or another reaction altogether, may exist. Any barrier between the gas and the path's start wasn't searched for in DFT. Beside those counts, a second search from 40 new starts, with another learned potential, offered DFT one further path. The lowest product was also sought by a second search, from new starts. Adsorbed forms were then sought again, by 236 relaxations on PET-MAD, this time also keeping those in which a proton passes to a base. DFT relaxed none of the new forms.", "clusters": "A value “on a cluster” is the slab's in HSE06-D3(BJ), plus the named method's less HSE06-D3(BJ)'s on H18Ge9O3, which is cut from each structure around the reacting atoms, with H on its 12 cut bonds. A gas is its own cluster. Those runs are PySCF's, all-electron and scalar-relativistic (X2C), with density fitting and no counterpoise correction. The functionals are in x2c-TZVPPall with added diffuse functions, and the VV10 and rVV10 terms are evaluated on densities that were converged without them. Whatever the cluster leaves out, such as most of a molecule's binding by dispersion, stays the hybrid's. As a test of the cut, the change from r²SCAN+rVV10 to HSE06-D3(BJ) in the barrier differs by 0.00 eV between cluster and slab, or 0% of that value. In six steps of deposition, ωB97M-V's values on a cluster lay a mean 0.07 eV (6%) from its values on the whole slab in our DFT code, mostly binding more, and 0.19 eV (25%) for one adsorption.", "zero_point_terms": "They are harmonic, from the vibrations of 15 atoms at and around the reacting bonds, with all the others held. DFT's are from central differences of 0.03 Å, which soften the turning of an X–H, so that a free H₂'s or HF's reads up to about 200i cm⁻¹. "}, "known_errors": ["Where 17 saddles from the same search were set against experiments, mostly for small molecules on silicon and metals, r²SCAN+rVV10's energy from the gas was off by 0.38 eV on average (70% of their mean size), and too low in 16. Against seven measured activation energies of eliminations from silanes, halodisilanes and germanes in the gas, r²SCAN+rVV10 with zero-point terms was off by 0.18 eV on average (8%), and missed our mark on the changes between like reactions (0.28 eV off, or about 100% of their mean size). On those molecules ωB97M-V (7%) and CCSD(T) (5%) met our marks. The highest step of one atom's removal didn't predict the measured activation energies of eight whole etches of Si and SiO₂, and missed our mark. Three of those, all by halogens or their atoms, had a stage for which no path to a stable product was found, and the other five were off by 0.8 eV on average (about 80%). These checks, and any counts of repeated searches, are from calculations in our DFT code, another code. The quickest 26 of 28 steps that were searched afresh in both codes had the same sort of outcome, though in one a search found only a part of the path. Their r²SCAN+rVV10 barriers and other energies differed by a mean 0.018 eV (under 2%), and by at most 0.05 eV but for two reaction energies (0.13 and 0.28 eV), whose searches probably found different products. The other 2 weren't compared.", "In a random 44 steps with a whole barrier, a harder search from another seed moved that by a mean 0.04 eV (3%), and lowered no highest saddle by over 0.05 eV, but in two it found only a barrier 0.3 or 0.5 eV (5 or 48%) higher. Of eight with a partial or stray path, it lowered one by 1.05 eV (75% of those barriers' mean). Of 11 with no barrier, it gave a saddle in one. ", "Energies are electronic ones, extrapolated to no smearing, with no zero-point, thermal or entropy terms and no spin–orbit coupling. They hold for this slab and coverage, and the slab's size wasn't varied for this case.", "A lower adsorbed form may still lie nearby. "], "reacting_bonds": {"mechanism_searched": "The reacting Ge atom gains OH, and the Ge atom from which it parts gains H. The proton goes by way of a second H₂O, which takes it and gives up one of its own.", "site_and_mechanism": "by a relay", "bonds_to_form": ["Ge49–O82", "O85–H83", "Ge52–H86"], "bonds_to_break": ["O82–H83", "O85–H86", "Ge49–Ge52"]}, "outcome": "Two saddles were found on the path.", "values": [{"quantity": "barrier", "definition": "The energy of saddle 2 less that of the adsorbed complex. It's the path's largest rise from a minimum to a later saddle. The path itself starts 0.05 eV above the latter, and no barrier between those two was calculated.", "eV": {"r²SCAN+rVV10": 1.16, "HSE06-D3(BJ)": 1.26, "rev-vdW-DF2": 1.11, "RPBE": 1.44, "ωB97M-V on a cluster": 1.33}, "agreement": "The slab's 3 methods with dispersion span 0.15 eV, or 13% of r²SCAN+rVV10's value.", "zero_point_term_to_add_eV": {"r²SCAN+rVV10": -0.15}}, {"quantity": "saddle's energy from the gas", "definition": "The energy of saddle 2 less that of the reactants apart. It's negative where the saddle lies below the gas's level.", "eV": {"r²SCAN+rVV10": 0.18, "HSE06-D3(BJ)": 0.36, "rev-vdW-DF2": 0.21, "RPBE": 1.13, "ωB97M-V on a cluster": 0.46}, "agreement": "The slab's 3 methods with dispersion agree on the sign, and span 0.18 eV, or 100% of r²SCAN+rVV10's value. RPBE, without dispersion, has the same sign as r²SCAN+rVV10.", "zero_point_term_to_add_eV": {"r²SCAN+rVV10": 0.05}}, {"quantity": "reverse barrier", "definition": "The energy of saddle 2 less that of the path's end. It's the largest such rise on the way back from the path's end.", "eV": {"r²SCAN+rVV10": 0.84, "HSE06-D3(BJ)": 0.85, "rev-vdW-DF2": 0.73, "RPBE": 0.83, "ωB97M-V on a cluster": 1.06}, "agreement": "The slab's 3 methods with dispersion span 0.12 eV, or 14% of r²SCAN+rVV10's value.", "zero_point_term_to_add_eV": {"r²SCAN+rVV10": -0.03}}, {"quantity": "adsorption energy", "definition": "The energy of the adsorbed complex less that of the reactants apart. It's negative where the gas binds, before it reacts. Only places near the reacting sites were searched.", "eV": {"r²SCAN+rVV10": -0.98, "HSE06-D3(BJ)": -0.89, "rev-vdW-DF2": -0.9, "RPBE": -0.31, "ωB97M-V on a cluster": -0.87}, "agreement": "The slab's 3 methods with dispersion agree on the sign, and span 0.09 eV, or 9% of r²SCAN+rVV10's value. RPBE, without dispersion, has the same sign as r²SCAN+rVV10.", "zero_point_term_to_add_eV": {"r²SCAN+rVV10": 0.2}}, {"quantity": "reaction energy", "definition": "The energy of the products apart less that of the reactants apart. It's negative where the step releases energy. The surface after was relaxed from this path's end, and may not be in its lowest form.", "eV": {"r²SCAN+rVV10": -0.29, "HSE06-D3(BJ)": -0.17, "rev-vdW-DF2": -0.2, "RPBE": 0.29, "ωB97M-V on a cluster": -0.27}, "agreement": "The slab's 3 methods with dispersion agree on the sign, and span 0.12 eV, or 41% of r²SCAN+rVV10's value. RPBE, without dispersion, has the opposite sign to r²SCAN+rVV10.", "zero_point_term_to_add_eV": {"r²SCAN+rVV10": -0.01}}, {"quantity": "reaction energy before anything leaves", "definition": "The energy of the path's end less that of the reactants apart.", "eV": {"r²SCAN+rVV10": -0.66, "HSE06-D3(BJ)": -0.49, "rev-vdW-DF2": -0.52, "RPBE": 0.3, "ωB97M-V on a cluster": -0.6}, "agreement": "The slab's 3 methods with dispersion agree on the sign, and span 0.17 eV, or 26% of r²SCAN+rVV10's value. RPBE, without dispersion, has the opposite sign to r²SCAN+rVV10.", "zero_point_term_to_add_eV": {"r²SCAN+rVV10": 0.08}}, {"quantity": "desorption energy of what leaves", "definition": "The energy of the products apart less that of the path's end. It includes the surface's relaxation afterwards, and no barrier to it was searched for.", "eV": {"r²SCAN+rVV10": 0.37, "HSE06-D3(BJ)": 0.32, "rev-vdW-DF2": 0.32, "RPBE": -0.01, "ωB97M-V on a cluster": 0.34}, "agreement": "The slab's 3 methods with dispersion agree on the sign, and span 0.05 eV, or 14% of r²SCAN+rVV10's value.", "zero_point_term_to_add_eV": {"r²SCAN+rVV10": -0.08}}], "rate_constants": {"about": "log₁₀ of rates in s⁻¹ over one saddle at one site, by harmonic transition-state theory. Each takes its method's energies, and r²SCAN+rVV10's quantum vibrations of the atoms that the zero-point terms cover, with those under 50 cm⁻¹ raised to that. The spread is that of the methods with dispersion. It isn't the whole error, since tunnelling, other paths, anharmonic motion and the other atoms' entropy are left out. None is given where a barrier is too low for the theory, or from a molecule that the method binds by under 3kT. They haven't been checked against measurements, and aren't rates of growth or etching.", "tables": [{"of": "From the adsorbed complex over saddle 2. The molecule can desorb instead, so this doesn't rank gases by how readily they react.", "rates": [{"celsius": 25, "log10_per_second": {"r²SCAN+rVV10": -5.2, "HSE06-D3(BJ)": -6.8, "rev-vdW-DF2": -4.3, "RPBE": -9.9, "ωB97M-V on a cluster": -8.1}, "spread_in_decades": 3.8}, {"celsius": 250, "log10_per_second": {"r²SCAN+rVV10": 2.0, "HSE06-D3(BJ)": 1.0, "rev-vdW-DF2": 2.4, "RPBE": null, "ωB97M-V on a cluster": 0.3}, "spread_in_decades": 2.1}, {"celsius": 600, "log10_per_second": {"r²SCAN+rVV10": 5.7, "HSE06-D3(BJ)": 5.2, "rev-vdW-DF2": 6.0, "RPBE": null, "ωB97M-V on a cluster": 4.7}, "spread_in_decades": 1.3}]}, {"of": "Backwards from the path's end over saddle 2. The molecule can desorb instead, so this doesn't rank gases by how readily they react.", "rates": [{"celsius": 25, "log10_per_second": {"r²SCAN+rVV10": -2.0, "HSE06-D3(BJ)": -2.2, "rev-vdW-DF2": -0.1, "RPBE": null, "ωB97M-V on a cluster": -5.7}, "spread_in_decades": 5.6}, {"celsius": 250, "log10_per_second": {"r²SCAN+rVV10": 3.6, "HSE06-D3(BJ)": 3.5, "rev-vdW-DF2": 4.8, "RPBE": null, "ωB97M-V on a cluster": 1.5}, "spread_in_decades": 3.3}, {"celsius": 600, "log10_per_second": {"r²SCAN+rVV10": 6.6, "HSE06-D3(BJ)": 6.5, "rev-vdW-DF2": 7.2, "RPBE": null, "ωB97M-V on a cluster": 5.3}, "spread_in_decades": 1.9}]}]}, "notes": ["A separate search over sites and conformers found no product of this equation alone that lies more than 0.05 eV below this path's."], "states": {"about": "All of these are r²SCAN+rVV10's, unless a key names another method. An atom's number is its place in the cell, and a bonded neighbour is any atom within about 1.3 times the sum of the covalent radii, which at a saddle can be a mere contact. Energies count from the surface before the step, with any arriving gas far away. An imaginary wavenumber is from DFT's curvature along a direction that the optimiser's model gave, so its size is roughly a lower limit. Stiff vibrations are the harmonic ones above 1300 cm⁻¹, of the atoms around the reacting bonds alone. A slab's gap and edges are those of the whole thin slab at its k-points, surface states and underside included, so they aren't the material's own. Those points omit Γ, so they can overstate even the slab's gap, and serve only to compare states. Where a molecule has no bound empty level, its LUMO is a state of its box. The dipole is the whole cell's, and is positive where its positive end is on top. Bader's charges are left out where their basins were doubtful, and on a slab with covalent bonds between like atoms, where their signs can mislead. Hirshfeld's are on another scale, and are usually several times smaller. ", "in_order": [{"state": "the surface before the step", "is": "a minimum", "lengths_Å": {"Ge49–Ge52": 2.51}, "stiff_vibrations_per_cm": [2048, 3786], "bonded_neighbours_Å": {"Ge49": "O80 1.80, Ge42 2.44, Ge41 2.46, Ge52 2.51", "Ge52": "H75 1.54, Ge44 2.44, Ge45 2.45, Ge49 2.51"}, "hirshfeld_charges_e": {"Ge49": 0.17, "Ge52": 0.05}, "gap_eV": {"r²SCAN+rVV10": 1.39, "HSE06-D3(BJ)": 1.75}, "band_edges_from_the_vacuum_eV": {"r²SCAN+rVV10": {"highest_filled": -4.93, "lowest_empty": -3.54}, "HSE06-D3(BJ)": {"highest_filled": -5.12, "lowest_empty": -3.37}}, "dipole_e_Å": -0.03}, {"state": "the first arriving gas", "is": "a molecule of H₂O", "lengths_Å": {"O82–H83": 0.96}, "stiff_vibrations_per_cm": [1629, 3778, 3882], "bonded_neighbours_Å": {"O82": "H83 0.96, H84 0.96", "H83": "O82 0.96"}, "hirshfeld_charges_e": {"O82": -0.31, "H83": 0.15}, "homo_lumo_gap_eV": {"r²SCAN+rVV10": 7.19, "HSE06-D3(BJ)": 7.95}}, {"state": "the second arriving gas", "is": "a molecule of H₂O", "lengths_Å": {"O85–H86": 0.96}, "stiff_vibrations_per_cm": [1629, 3778, 3882], "bonded_neighbours_Å": {"O85": "H86 0.96, H87 0.96", "H86": "O85 0.96"}, "hirshfeld_charges_e": {"O85": -0.31, "H86": 0.15}, "homo_lumo_gap_eV": {"r²SCAN+rVV10": 7.19, "HSE06-D3(BJ)": 7.95}}, {"state": "the adsorbed complex", "is": "a minimum off the path, the lowest that was found with the gas whole, which may lie at another site", "energy_eV": -0.98, "lengths_Å": {"O85–H83": 1.91, "O82–H83": 0.98, "O85–H86": 0.98, "O82–H81": 1.82, "H86–O80": 1.84}, "stiff_vibrations_per_cm": [1614, 1644, 2051, 3401, 3452, 3539, 3802, 3844], "bonded_neighbours_Å": {"O80": "H81 0.98, Ge49 1.81", "H81": "O80 0.98", "O82": "H84 0.96, H83 0.98", "H83": "O82 0.98", "O85": "H87 0.96, H86 0.98", "H86": "O85 0.98"}, "hirshfeld_charges_e": {"O80": -0.3, "H81": 0.1, "O82": -0.26, "H83": 0.12, "O85": -0.26, "H86": 0.11}, "gap_eV": {"r²SCAN+rVV10": 1.38, "HSE06-D3(BJ)": 1.75}, "dipole_e_Å": 0.22}, {"state": "the path's start", "is": "a minimum", "energy_eV": -0.93, "lengths_Å": {"Ge49–O82": 3.46, "O85–H83": 1.86, "Ge52–H86": 3.65, "O82–H83": 0.98, "O85–H86": 0.96, "Ge49–Ge52": 2.52}}, {"state": "saddle 1", "is": "a saddle", "energy_eV": 0.14, "lengths_Å": {"Ge49–O82": 2.09, "O85–H83": 1.62, "Ge52–H86": 3.57, "O82–H83": 1.01, "O85–H86": 0.97, "Ge49–Ge52": 3.18}, "angles_deg": {"H83–O82–Ge49": 106, "Ge52–Ge49–O82": 72, "O82–H83–O85": 171, "H86–O85–H83": 110, "O85–H86–Ge52": 111, "Ge49–Ge52–H86": 74}, "stiff_vibrations_per_cm": [1628, 1668, 1913, 2953, 3478, 3625, 3762, 3767], "bonded_neighbours_Å": {"Ge49": "O80 1.82, O82 2.09, Ge41 2.44, Ge42 2.45", "Ge52": "H75 1.57, Ge44 2.45, Ge45 2.45", "O82": "H84 0.98, H83 1.01, Ge49 2.09", "H83": "O82 1.01", "O85": "H86 0.97, H87 0.97", "H86": "O85 0.97"}, "hirshfeld_charges_e": {"Ge49": 0.26, "Ge52": -0.05, "O82": -0.19, "H83": 0.12, "O85": -0.22, "H86": 0.17}, "gap_eV": {"r²SCAN+rVV10": 1.41, "HSE06-D3(BJ)": 1.77}, "dipole_e_Å": 0.18}, {"state": "intermediate 1", "is": "a minimum", "energy_eV": -0.14, "lengths_Å": {"Ge49–O82": 1.94, "O85–H83": 1.6, "Ge52–H86": 3.63, "O82–H83": 1.01, "O85–H86": 0.97, "Ge49–Ge52": 4.02}}, {"state": "saddle 2", "is": "a saddle", "energy_eV": 0.18, "lengths_Å": {"Ge49–O82": 1.87, "O85–H83": 1.07, "Ge52–H86": 1.95, "O82–H83": 1.42, "O85–H86": 1.14, "Ge49–Ge52": 4.32}, "angles_deg": {"H83–O82–Ge49": 124, "Ge52–Ge49–O82": 54, "O82–H83–O85": 161, "H86–O85–H83": 95, "O85–H86–Ge52": 165, "Ge49–Ge52–H86": 66}, "imaginary_wavenumber_per_cm": 360, "stiff_vibrations_per_cm": [1527, 1635, 1962, 2202, 3628, 3681, 3766], "bonded_neighbours_Å": {"Ge49": "O80 1.79, O82 1.87, Ge42 2.44, Ge41 2.44", "Ge52": "H75 1.56, H86 1.95, Ge45 2.47, Ge44 2.47", "O82": "H84 0.97, Ge49 1.87", "H83": "O85 1.07", "O85": "H87 0.97, H83 1.07, H86 1.14", "H86": "O85 1.14, Ge52 1.95"}, "hirshfeld_charges_e": {"Ge49": 0.3, "Ge52": -0.04, "O82": -0.25, "H83": 0.12, "O85": -0.14, "H86": 0.06}, "gap_eV": {"r²SCAN+rVV10": 1.43, "HSE06-D3(BJ)": 1.79}, "dipole_e_Å": 0.13}, {"state": "the path's end", "is": "a minimum", "energy_eV": -0.66, "lengths_Å": {"Ge49–O82": 1.82, "O85–H83": 0.98, "Ge52–H86": 1.53, "O82–H83": 1.81, "O85–H86": 2.66, "Ge49–Ge52": 4.35}, "stiff_vibrations_per_cm": [1638, 2066, 2112, 3503, 3756, 3768, 3828], "bonded_neighbours_Å": {"Ge49": "O80 1.80, O82 1.82, Ge42 2.45, Ge41 2.45", "Ge52": "H86 1.53, H75 1.54, Ge44 2.44, Ge45 2.44", "O82": "H84 0.97, Ge49 1.82", "H83": "O85 0.98", "O85": "H87 0.96, H83 0.98", "H86": "Ge52 1.53"}, "hirshfeld_charges_e": {"Ge49": 0.3, "Ge52": 0.11, "O82": -0.28, "H83": 0.1, "O85": -0.29, "H86": -0.06}, "gap_eV": {"r²SCAN+rVV10": 1.46, "HSE06-D3(BJ)": 1.83}, "dipole_e_Å": 0.07}, {"state": "the surface after the step", "is": "a minimum", "lengths_Å": {"Ge49–O82": 1.79, "Ge52–H86": 1.54, "Ge49–Ge52": 4.33}, "stiff_vibrations_per_cm": [2043, 2069, 3702, 3774], "bonded_neighbours_Å": {"Ge49": "O82 1.79, O80 1.80, Ge41 2.45, Ge42 2.45", "Ge52": "H75 1.54, H86 1.54, Ge44 2.44, Ge45 2.44", "O82": "H84 0.97, Ge49 1.79", "H86": "Ge52 1.54"}, "hirshfeld_charges_e": {"Ge49": 0.31, "Ge52": 0.11, "O82": -0.32, "H86": -0.06}, "gap_eV": {"r²SCAN+rVV10": 1.44, "HSE06-D3(BJ)": 1.81}, "band_edges_from_the_vacuum_eV": {"r²SCAN+rVV10": {"highest_filled": -4.95, "lowest_empty": -3.5}, "HSE06-D3(BJ)": {"highest_filled": -5.15, "lowest_empty": -3.34}}, "dipole_e_Å": -0.07}, {"state": "the leaving gas", "is": "a molecule of H₂O", "lengths_Å": {"O85–H83": 0.96}, "stiff_vibrations_per_cm": [1638, 3782, 3885], "bonded_neighbours_Å": {"H83": "O85 0.96", "O85": "H87 0.96, H83 0.96"}, "hirshfeld_charges_e": {"H83": 0.15, "O85": -0.31}, "homo_lumo_gap_eV": {"r²SCAN+rVV10": 7.2, "HSE06-D3(BJ)": 7.96}}]}, "structures": {"about": "Positions in Å of the reacting groups and the atoms that hold them, with the vacuum along +z. The minima and saddles are r²SCAN+rVV10's. The slab is periodic in its plane, so two bonded atoms may be printed a cell apart.", "the path's start": "Ge41 4.31 4.15 14.03; Ge42 7.16 7.01 14.01; Ge44 6.99 1.49 14.04; Ge45 9.82 4.32 14.02; Ge49 6.20 5.14 15.24; Ge52 7.97 3.35 15.28; H75 8.37 2.97 16.72; O80 5.77 5.69 16.91; O82 5.66 3.17 18.04; H83 6.46 3.54 18.48; H84 5.17 2.72 18.73; O85 7.65 4.92 18.82; H86 8.57 4.88 18.54; H87 7.19 5.46 18.15", "saddle 1": "Ge41 4.25 4.11 13.99; Ge42 7.20 7.05 13.99; Ge44 7.06 1.52 14.07; Ge45 9.79 4.26 14.06; Ge49 5.71 5.58 15.28; Ge52 7.97 3.34 15.42; H75 8.74 2.61 16.57; O80 4.69 6.94 15.93; O82 5.84 4.93 17.26; H83 6.57 5.48 17.68; H84 6.26 4.06 17.12; O85 7.91 6.20 18.24; H86 8.69 5.66 18.03; H87 8.09 7.05 17.80", "saddle 2": "Ge41 4.22 4.15 13.98; Ge42 7.17 7.06 14.00; Ge44 7.07 1.53 14.10; Ge45 9.80 4.21 14.03; Ge49 5.54 5.75 15.26; Ge52 8.61 2.73 15.61; H75 9.70 1.61 15.64; O80 4.55 7.04 16.01; O82 6.10 4.92 16.84; H83 7.38 5.09 17.43; H84 6.09 3.96 16.71; O85 8.37 4.87 17.79; H86 8.53 3.97 17.11; H87 8.99 5.56 17.47", "the path's end": "Ge41 4.24 4.15 13.99; Ge42 7.17 7.06 14.04; Ge44 7.01 1.44 14.01; Ge45 9.87 4.30 14.06; Ge49 5.55 5.74 15.31; Ge52 8.63 2.67 15.37; H75 9.66 1.62 15.82; O80 4.48 7.03 15.95; O82 6.07 5.01 16.90; H83 7.70 5.51 17.50; H84 6.23 4.06 16.82; O85 8.67 5.62 17.61; H86 8.01 3.22 16.66; H87 8.77 6.25 18.33"}, "run_times": ["relaxations with the learned potential PET-MAD and D3(BJ) (81 atoms): 99 s on 8 vCPUs (AMD EPYC).", "search for the step's paths with the learned potential PET-MAD and D3(BJ) (87 atoms): 2,773 s on 16 vCPUs (Intel Xeon).", "starts for a second search with the learned potential PET-MAD and D3(BJ) (87 atoms): 300 s on 8 vCPUs (AMD EPYC).", "searches for saddles and their ends with a learned potential, and not DFT (87 atoms): 260 s on one shared H100.", "single points on a second search's paths with the learned potential PET-MAD and D3(BJ) (87 atoms): 40 s on 4 vCPUs (Intel Xeon).", "search for the lowest product with the learned potential PET-MAD and D3(BJ), 2 runs (84 to 87 atoms): 218 to 434 s each on 16 vCPUs (AMD EPYC, Intel Xeon).", "first guesses at the step's saddles with the learned potential PET-MAD and D3(BJ) (84 atoms): 282 s on 16 vCPUs (AMD EPYC).", "relaxations with a learned potential, and not DFT (84 atoms): 42 s on one shared H100.", "checks of the proposed structures with the learned potential PET-MAD and D3(BJ) (84 atoms): 18 s on 8 vCPUs (AMD EPYC).", "search for adsorbed complexes with the learned potential PET-MAD and D3(BJ), 2 runs (87 atoms): 460 to 610 s each on 16 vCPUs (Intel Xeon).", "single points of a molecule or a capped cluster in HSE06-D3(BJ), ωB97M-V, r²SCAN+rVV10, in a triple-zeta basis, in PySCF (24 atoms): 334 s on 16 vCPUs (AMD EPYC).", "single points of a molecule or a capped cluster in HSE06-D3(BJ), ωB97M-V, r²SCAN+rVV10, in a triple-zeta basis, in PySCF, 2 runs (3 atoms): 9 to 12 s each on 8 vCPUs (AMD EPYC).", "single points of a molecule or a capped cluster in HSE06-D3(BJ), ωB97M-V, r²SCAN+rVV10, in a triple-zeta basis, in PySCF, 5 runs (27 to 30 atoms): 266 to 311 s each on 32 vCPUs (AMD EPYC)."]}